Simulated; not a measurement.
{"formula": "CsRbAu4P2", "space_group": "I-4m2", "property": "relaxed structure and formation energy", "method": {"name": "r²SCAN+rVV10", "program": "dft"}, "notes": ["The values with spin–orbit coupling rest on a further run, with no atom moved. All the others leave it out.", "The hull is built from a list of measured and predicted phases of these elements, in the same method. Most of those were relaxed by a learned potential and then loosely by DFT, which in a few left the potential's cell as it was.", "In our tests the cohesive energies of 22 transition metals missed by 0.4 eV per atom on average, and a compound carries its elements' errors in proportion.", "A label such as P1 counts that element's sites, in the structure's order.", "The formation energy is relative to bcc Cs, bcc Rb, fcc Au and black P (measured enthalpies usually start from red P or else from white P, which lies higher).", "Our list of phases has no other structure of this formula, so none was compared.", "The gap in r²SCAN+rVV10 is typically 20 to 30% too narrow, by our tests.", "With spin–orbit coupling a gap in r²SCAN+rVV10 is usually too narrow, so it needn't be nearer the real one than the gap without."], "values": {"formation_energy_eV_per_atom": -0.406, "energy_above_hull_meV_per_atom": 25, "cohesive_energy_eV_per_atom": 3.4, "band_gap_eV": 1.11, "gap_is_direct": true, "least_direct_gap_eV": 1.11, "density_g_per_cm3": 7.01, "volume_Å3_per_atom": 31.62, "magnetic_order": "none", "formation_energy_with_spin_orbit_eV_per_atom": -0.402, "band_gap_with_spin_orbit_eV": 0.96, "least_direct_gap_with_spin_orbit_eV": 0.96, "dimensions_of_bonding": 3, "is_polar": false, "nearest_neighbours_Å": {"Au–P": 2.33, "Rb–Au": 3.76, "Cs–Au": 3.78}, "neighbours": {"Cs": "8 Au at 3.78 Å, 8 P (4 at 4.19 and 4 at 4.66 Å) and 4 Rb at 4.66 Å", "Rb": "8 Au at 3.76 Å and 4 Cs at 4.66 Å", "Au": "2 P at 2.33 and 2.34 Å (179° apart), 2 Au at 2.94 and 2.98 Å, 2 Rb at 3.76 Å and 2 Cs at 3.78 Å", "P1": "4 Au at 2.34 Å and 4 Cs at 4.19 Å", "P2": "4 Au at 2.33 Å"}, "lowest_mixture_of_other_formulas": [{"formula": "CsAu2P", "space_group": "Cmcm", "share_of_atoms": 0.5, "formation_energy_eV_per_atom": -0.45, "structure_is_by_analogy": true}, {"formula": "RbAu2P", "space_group": "Cmcm", "share_of_atoms": 0.5, "formation_energy_eV_per_atom": -0.413, "structure_is_by_analogy": true}], "energy_above_that_mixture_meV_per_atom": 25}, "structure": {"cell": {"a": 5.925, "c": 14.412}, "sites": [["Cs", "2a", 0, 0, 0], ["Rb", "2c", 0, 0.5, 0.25], ["Au", "8i", 0.2485, 0, 0.3741], ["P", "2b", 0, 0, 0.5], ["P", "2d", 0, 0.5, 0.75]], "relaxed_in": "r²SCAN+rVV10", "before_relaxation": {"source": "a calculated one from the Open Quantum Materials Database", "space_group": "I-4", "cell": {"a": 6.257, "c": 14.08}, "sites": [["Cs", "2a", 0, 0, 0], ["Rb", "2c", 0, 0.5, 0.25], ["Au", "8g", 0.015, 0.2474, 0.6264], ["P", "2b", 0, 0, 0.5], ["P", "2d", 0, 0.5, 0.75]]}}, "notes_on_the_results": {"notes": ["DFT reaches this structure both by itself and after a learned potential has taken the relaxation's first steps. No distortion of lower symmetry was looked for, except any that an order of spins or orbitals brings, so the crystal may be unstable against one.", "The crystal's relaxation began in space group I-4 with 8 atoms in the primitive cell, and ended within 0.03 Å of the higher symmetry of space group I-4m2.", "No moments survive from a start with parallel spins.", "The band gap is direct, at Γ. The conduction bands are as low at the zone-boundary point k = (0, 0, 1), to within 0.01 eV. Here k is in the reciprocal axes of the conventional cell."], "on_the_method": {"known_error": "On compounds with a large volume per atom in our tests, it missed measured formation enthalpies by 0.06 eV per atom and volumes by 1.7% on average. Its competing phases and elements may have used any of our builds. Put on one zero, their energies agreed within 0.13 meV per atom in nine of ten, but about one magnetic run in fifty ended in another state."}}, "run_times": {"relaxation_and_ground_state": ["The learned potential PET-MAD, first guess at the structure, which DFT may not use (8 atoms): 9 s on 4 vCPUs (AMD EPYC).", "r²SCAN+rVV10 single point, 3 runs (8 atoms, 32 k-points): from 10 s to 16 s (spin-polarised) on 4 vCPUs (Intel Xeon), summing to 41 s.", "r²SCAN+rVV10 relaxation, 2 runs (8 atoms, 32 k-points): 15 s (5 steps) and 18 s (6 steps) on 4 vCPUs (Intel Xeon).", "r²SCAN+rVV10 relaxation (8 atoms, 147 k-points, 6 steps): 7 s on 16 vCPUs (AMD EPYC).", "r²SCAN+rVV10 single point with band energies, 2 runs (8 atoms, 32 k-points): 11 s (bands at 6 k-points) and 23 s (bands at 39 k-points) on 4 vCPUs (Intel Xeon).", "r²SCAN+rVV10+SOC single point with band energies, 2 runs (8 atoms, 32 k-points): 4 s (bands at 7 k-points) and 10 s (with a search for the band edges over many further k-points) on 16 vCPUs.", "Together these used 13 vCPU-minutes."]}}